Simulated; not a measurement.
{"formula": "C3H12BiCl3N6S3", "space_group": "Cc", "property": "refractive index and optical absorption", "method": {"name": "r²SCAN with spin–orbit coupling, by independent particles, with the shift that would give HSE06's gap without the coupling, and without excitons, local fields or phonons", "program": "dft", "known_error": "In our tests it missed 15 measured gaps of compounds of Tl, Pb or Bi by 0.4 eV on average, mostly too low, and eight refractive indices were 4% too high."}, "notes": ["Each transition is smeared by 0.1 eV, which limits how well an onset is placed.", "The onsets rest on HSE06's gap, which is too narrow in such crystals, and leave out excitons, which lower a real edge and so take back much of that error, or reverse it. In our two tests, that gap lay 0.3 and 0.4 eV above the measured edge of absorption.", "The remaining notes are on the crystal's structure and ground state.", "Without spin–orbit coupling, the gap in r²SCAN+rVV10 of a compound of Pb, Bi or Po can be far wider than the real one, as it is in PbTe and Bi₂Te₃.", "With spin–orbit coupling a gap in r²SCAN+rVV10 is usually too narrow, so it needn't be nearer the real one than the gap without."], "values": {"refractive_index_at_long_wavelengths": 1.96, "electronic_permittivity": 3.84, "refractive_index_at_589_nm": 2.06, "refractive_index_at_589_nm_by_polarisation": {"along a": 2.02, "along b": 2.06, "along c": 2.11}, "birefringence_at_long_wavelengths": 0.072, "birefringence_at_589_nm": 0.089, "abbe_number": 11, "onset_of_direct_absorption_at_1_per_μm_eV": 3.28, "onset_above_band_gap_eV": 0.01, "onset_of_direct_absorption_at_10_per_μm_eV": 3.3, "direct_absorption_at_589_nm_per_μm": 0, "efficiency_of_an_ideal_solar_cell_0.5_μm_thick_by_direct_absorption_percent": 2.4}, "structure": {"cell": {"a": 8.327, "b": 11.834, "c": 15.157, "beta": 91.91}, "sites": [["Bi", "4a", -0.003, 0.0654, 0.0026], ["C", "4a", 0.0659, 0.2182, 0.1943], ["C", "4a", 0.4096, 0.078, 0.9561], ["C", "4a", 0.4248, 0.2833, 0.3022], ["N", "4a", 0.0193, 0.2965, 0.7704], ["N", "4a", 0.1135, 0.1301, 0.2419], ["N", "4a", 0.3899, 0.3734, 0.2538], ["N", "4a", 0.4643, 0.208, 0.7275], ["N", "4a", 0.4721, 0.1753, 0.9825], ["N", "4a", 0.4743, 0.0182, 0.4827], ["H", "4a", 0.0736, 0.2858, 0.712], ["H", "4a", 0.0609, 0.1113, 0.2996], ["H", "4a", 0.0684, 0.3543, 0.8123], ["H", "4a", 0.0689, 0.3228, 0.5249], ["H", "4a", 0.0716, 0.4811, 0.0251], ["H", "4a", 0.1905, 0.074, 0.2165], ["H", "4a", 0.3179, 0.4341, 0.2776], ["H", "4a", 0.445, 0.3878, 0.1959], ["H", "4a", 0.411, 0.2238, 0.7855], ["H", "4a", 0.4085, 0.1525, 0.686], ["H", "4a", 0.4225, 0.2492, 0.9612], ["H", "4a", 0.425, 0.0929, 0.4628], ["S", "4a", 0.1428, 0.2421, 0.0913], ["S", "4a", 0.2436, 0.0775, 0.883], ["S", "4a", 0.3397, 0.2656, 0.4038], ["Cl", "4a", 0.154, 0.1015, 0.6016], ["Cl", "4a", 0.2527, 0.4248, 0.6204], ["Cl", "4a", 0.3358, 0.4072, 0.89]], "relaxed_in": "r²SCAN+rVV10", "starting_structure": "a measured one from the Crystallography Open Database"}, "ground_state": {"method": "r²SCAN+rVV10", "program": "dft", "energy_above_hull_meV_per_atom": 79, "magnetic_order": "none"}, "notes_on_the_results": {"notes": ["Every transition is moved up by 0.60 eV, which without the coupling would make the least direct gap 4.08 eV, as in HSE06. The coupling narrows r²SCAN's least direct gap by 0.80 eV, to 2.68 eV, which the shift makes 3.28 eV. It narrows r²SCAN's band gap by 0.76 eV, and the same change turns the 4.03 eV in HSE06 into 3.27 eV.", "Up to 10 eV, the mean ε₂, smoothed by 0.1 eV, has peaks of 2.7 at 3.5 eV, 4.2 at 4.5 eV and 4.7 at 5.8 eV.", "Without the coupling, by the same functional and shift, absorption would reach 1 per μm at 4.08 eV, which is 0.05 eV above its band gap of 4.03 eV; the index at 589 nm would be 2.00; the Abbe number would be 16.7; a film's efficiency would be 0.0%."]}, "run_times": {"this_property": ["r²SCAN single point, 2 runs (56 atoms): 17 s (16 k-points) and 51 s (75 k-points) on 16 vCPUs (Intel Xeon).", "r²SCAN single point with band energies, 4 runs (56 atoms, 16 k-points): from 23 s (bands at 15 k-points) to 71 s (bands at 56 k-points) on 16 vCPUs (Intel Xeon), summing to 3.4 min.", "HSE06 single point with band energies (56 atoms, 12 k-points, bands at 6 k-points): 67 s on 32 vCPUs (Intel Xeon).", "r²SCAN+SOC single point with band energies (56 atoms, 16 k-points, with a search for the band edges over many further k-points): 55 s on 16 vCPUs (Intel Xeon).", "r²SCAN+SOC single point with independent-particle optics (56 atoms, 30 k-points, 240-point k-mesh for the optics, 540 bands): 12 min on 16 vCPUs (Intel Xeon).", "r²SCAN single point with independent-particle optics, 2 runs (56 atoms, 270 bands): 73 s (24 k-points, 12-point k-mesh for the optics, k·p interpolation between the k-points) and 6.0 min (30 k-points, 240-point k-mesh for the optics) on 16 vCPUs (Intel Xeon).", "Together these used 7.1 vCPU-hours."]}}